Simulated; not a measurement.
{"formula": "Sc2ZnB2", "space_group": "Cmmm", "property": "relaxed structure and formation energy", "method": {"name": "r²SCAN", "program": "dft", "known_error": "On alloys and other crystals with few anions or none in our tests, it missed measured formation enthalpies by 0.05 eV per atom and volumes by 1.5% on average. Its competing phases and elements may have used any of our builds. Put on one zero, their energies agreed within 0.13 meV per atom in nine of ten, but about one magnetic run in fifty ended in another state."}, "notes": ["A learned potential took the relaxation's first steps, and DFT finished it. No distortion of lower symmetry was looked for, except any that an order of spins or orbitals brings, so the crystal may be unstable against one.", "The hull is built from a list of measured and predicted phases of these elements, in the same method. Most of those were relaxed by a learned potential and then loosely by DFT, which in a few left the potential's cell as it was.", "In our tests the cohesive energies of 22 transition metals missed by 0.4 eV per atom on average, and a compound carries its elements' errors in proportion.", "The states at the Fermi level are averaged over about 0.1 eV.", "The formation energy is relative to hcp Sc (ferromagnetic in r²SCAN, unlike the real metal; the moments lower that metal by about 40 meV per Sc atom), hcp Zn and α-rhombohedral B.", "Our list of phases has no other structure of this formula, so none was compared."], "values": {"formation_energy_eV_per_atom": -0.615, "energy_above_hull_meV_per_atom": 90, "cohesive_energy_eV_per_atom": 5.0, "band_gap_eV": 0.0, "states_at_fermi_level_per_eV_per_atom": 0.47, "unenhanced_sommerfeld_coefficient_mJ_per_K2_per_mol_of_atoms": 1.11, "density_g_per_cm3": 4.38, "volume_Å3_per_atom": 13.42, "magnetic_order": "none", "dimensions_of_bonding": 3, "is_polar": false, "nearest_neighbours_Å": {"B–B": 1.74, "Sc–B": 2.47, "Zn–B": 2.63}, "neighbours": {"Sc": "6 B (2 at 2.47 and 4 at 2.56 Å), 4 Zn at 2.89 Å and 7 Sc at 3.13 to 3.54 Å", "Zn": "2 B at 2.63 Å, 8 Sc at 2.89 Å and 2 Zn at 3.15 Å", "B": "2 B at 1.74 Å (129° apart), 6 Sc (2 at 2.47 and 4 at 2.56 Å) and 1 Zn at 2.63 Å"}, "lowest_mixture_of_other_formulas": [{"formula": "ScB2", "space_group": "P6/mmm", "share_of_atoms": 0.6, "formation_energy_eV_per_atom": -0.903, "structure_is_from": "the Materials Project"}, {"formula": "ScZn", "space_group": "Pm-3m", "share_of_atoms": 0.4, "formation_energy_eV_per_atom": -0.407, "structure_is_from": "the Materials Project"}], "energy_above_that_mixture_meV_per_atom": 90}, "structure": {"cell": {"a": 3.147, "b": 12.035, "c": 3.542}, "sites": [["Sc", "4i", 0, 0.1377, 0], ["Zn", "2c", 0.5, 0, 0.5], ["B", "4j", 0, 0.2812, 0.5]], "relaxed_in": "r²SCAN", "before_relaxation": {"source": "a calculated one from the Open Quantum Materials Database", "space_group": "Cmmm", "cell": {"a": 3.145, "b": 12.225, "c": 3.515}, "sites": [["Sc", "4i", 0, 0.1385, 0], ["Zn", "2c", 0.5, 0, 0.5], ["B", "4j", 0, 0.2802, 0.5]]}}, "notes_on_the_results": {"notes": ["No lower state came from starting with parallel or opposed spins."]}, "run_times": {"relaxation_and_ground_state": ["The learned potential PET-MAD, first guess at the structure, which DFT may not use (5 atoms): 13 s on 4 vCPUs (AMD EPYC).", "r²SCAN single point, 12 runs: from 8 s (5 atoms, 480 k-points, light settings) to 22 s (10 atoms, 240 k-points, spin-polarised, light settings) on 4 vCPUs (Intel Xeon), summing to 2.8 min.", "r²SCAN single point (10 atoms, 288 k-points, spin-polarised, light settings): 5 s on 16 vCPUs (AMD EPYC).", "r²SCAN relaxation (5 atoms, 540 k-points, 7 steps): 21 s on 4 vCPUs (Intel Xeon).", "r²SCAN relaxation (5 atoms, 1,280 k-points, 5 steps): 7 s on 16 vCPUs (AMD EPYC).", "r²SCAN single point with band energies (5 atoms, 720 k-points, bands at 506 k-points): 17 s on 4 vCPUs (Intel Xeon).", "Together these used 18 vCPU-minutes."]}}